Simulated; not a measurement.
{"formula": "Zn2GeO4", "space_group": "Fd-3m", "property": "orbital make-up of the electronic states", "method": {"name": "r²SCAN, with Löwdin's projections of the states", "program": "our DFT code", "known_error": "In our tests on 61 crystals, our DFT code and VASP agreed within 0.05 eV on a centre and 1 point on a share nine times in ten, but another choice of orbitals often changes a share by 10 to 60% of itself, and typically moves a centre by 0.1 eV, or by 0.3 for an early metal's d and 0.7 for a metal's p."}, "notes": ["Our DFT code projects the states on free atoms' orbitals, made orthogonal by Löwdin's method, and our own script averages over energy, so counts and shares are approximate.", "A shell's centre is the mean energy of the middle 80% of its filled states, over all its element's atoms, and its marks are the means around their 10% and 90% points. Its count includes its share of the bonds, so a formally empty shell has one too.", "What a shell has below the lowest energy that is counted, as in the 2s bands of N, O and F, is left out, so its count can be short.", "In our tests against measurement (in arXiv:1505.05245 and arXiv:2007.11150), r²SCAN put the d states of Zn and Cd 1.6 to 3.2 eV too high.", "Energies are from the valence-band top, and states are counted down to −12 eV, or −17 for Zn 3d and Ge 4s. A shell may have gaps between its marks, so its centre is a mean and needn't be a level. Weight in a distant band can pull a mark far out, and the centre too.", "The shares of the highest filled and the lowest empty state are means over any states that are degenerate with them. Those within 0.3 eV can differ, since a flatter band nearby can outweigh that state.", "The remaining notes are on the crystal's structure and ground state.", "The gap of an oxide of Zn, Cd, In or tetravalent Sn in r²SCAN is often half the real one."], "caution": "Some of these results are doubtful; see the notes after them.", "structure": {"origin_choice": 2, "cell": {"a": 8.329}, "sites": [["Zn", "16c", 0, 0, 0], ["Ge", "8b", 0.375, 0.375, 0.375], ["O", "32e", 0.2514, 0.2514, 0.2514]], "relaxed_in": "r²SCAN", "starting_structure": "a calculated one from the Open Quantum Materials Database"}, "values": {"filled_shells": {"Zn 3d": {"electrons_per_atom": 9.9, "centre_eV": -4.28, "lower_mark_eV": -5.5, "upper_mark_eV": -2.1}, "Ge 4s": {"electrons_per_atom": 0.6, "centre_eV": -7.71, "lower_mark_eV": -8.5, "upper_mark_eV": -3.9}, "Ge 4p": {"electrons_per_atom": 1.0, "centre_eV": -4.54, "lower_mark_eV": -6.3, "upper_mark_eV": -1.8}, "O 2p": {"electrons_per_atom": 5.2, "centre_eV": -2.98, "lower_mark_eV": -6.3, "upper_mark_eV": -0.5}}, "shares_within_0.3_eV_of_the_valence_band_top_percent": {"O 2p": 81, "Zn 3d": 17, "the rest": 1}, "shares_within_0.3_eV_of_the_conduction_band_bottom_percent": {"Ge 4s": 23, "O 2p": 7, "Zn 3d": 1, "the rest": 69}, "shares_of_the_highest_filled_state_percent": {"O 2p": 82, "Zn 3d": 17, "the rest": 1}, "shares_of_the_lowest_empty_state_percent": {"Ge 4s": 23, "O 2p": 3, "Zn 3d": 1, "the rest": 73}}, "ground_state": {"method": "r²SCAN", "program": "our DFT code", "energy_above_hull_meV_per_atom": 44, "magnetic_order": "none"}, "notes_on_the_results": {"notes": ["The rest of the states lies in shells that aren't named, such as most elements' outer s, or in no orbital, as between the atoms. At the conduction-band bottom it is so large that the named shells are a poor description. Most metals' empty p shells aren't projected on, so their neighbours' counts and shares take in part of that weight.", "The remaining notes are on the crystal's structure and ground state.", "The crystal lies 44 meV per atom above another structure of this formula, one from Alexandria in space group P4_122.", "Another structure of this formula, a measured one (COD 9014631) in space group R-3, lies 36 meV per atom below the crystal."]}, "run_times": {"this_property": ["Our DFT code, r²SCAN single point with density of states (14 atoms, 5×5×5 k-mesh, 12×12×12 k-mesh for the density of states): 8 s on 16 vCPUs (AMD EPYC)."]}}